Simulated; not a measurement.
{"formula": "SrZnAs0.5Sb0.5F", "space_group": "P4/nmm", "property": "random alloy", "of": {"alloy": "SrZnAs1-xSbxF", "x": 0.5}, "method": {"name": "r²SCAN on a special quasirandom cell of 120 atoms, at 0 K and without the entropy of mixing; the gap is HSE06's without spin–orbit coupling, self-consistent on one k-point, plus what a dense mesh adds in the end members, and with degenerate band edges averaged", "program": "The DFT code, and icet 4.0 for the arrangement", "known_error": "In our tests on 150 semiconductors to which it gave 1 to 4 eV, HSE06 missed the measured gap by 0.3 eV on average, and was up to about 1 eV too narrow in ionic ones; in 15 alloys, mostly of tetrahedral semiconductors, its bowing was 0.2 eV off on average."}, "notes": ["The distances are means over each shared site's 4 nearest atoms."], "structure": {"origin_choice": 2, "cell": {"a": 4.201, "c": 9.305}, "sites": [["Sr", "2c", 0.25, 0.25, 0.3546], ["Zn", "2a", 0.75, 0.25, 0], [{"As": 0.5, "Sb": 0.5}, "2c", 0.25, 0.25, 0.8277], ["F", "2b", 0.75, 0.25, 0.5]], "relaxed_in": "r²SCAN", "starting_structure": "one between the relaxed SrZnAsF and SrZnSbF, both begun in the structure of SrZnAsF, which is a calculated one from the Materials Project"}, "values": {"band_gap_eV": 1.0, "band_gap_with_spin_orbit_eV": 0.85, "gap_type": "direct", "valence_top_at": "Γ", "conduction_bottom_at": "Γ", "bowing_at_this_x_eV": 0.14, "end_members_gaps_in_this_structure_eV": {"SrZnAsF": 1.51, "SrZnSbF": 0.56}, "mixing_energy_meV_per_atom": 8.0, "interaction_parameter_eV_per_shared_site": 0.128, "formation_energy_eV_per_atom": -2.04, "density_g_per_cm3": 5.47, "volume_Å3_per_atom": 20.52, "volume_above_vegards_law_percent": 0.3, "mean_nearest_neighbour_distances_Å": {"Zn–As": 2.57, "Zn–Sb": 2.72}}, "ground_state": {"method": "r²SCAN", "program": "dft", "energy_above_hull_meV_per_atom": 8}, "notes_on_the_results": {"notes": ["The gap with spin–orbit coupling is HSE06's, less the 0.15 eV that the coupling takes from r²SCAN's gap in this cell.", "The structure is the supercell's average, in SrZnAsF's symmetry, and the atoms lie up to 0.18 Å from its sites. A learned potential took the relaxation's first steps, and DFT finished it.", "The formation energy is relative to fcc Sr (ferromagnetic in r²SCAN, unlike the real metal; the moments lower that metal by about 8 meV per Sr atom), hcp Zn, black As (not its usual form), rhombohedral Sb and F₂ molecules."]}, "run_times": {"this_property": ["r²SCAN single point, 2 runs (8 atoms): 9 s (64 k-points, spin-polarised) and 9 s (256 k-points) on 4 vCPUs (AMD EPYC).", "r²SCAN relaxation (8 atoms, 64 k-points, 6 steps): 11 s on 4 vCPUs (AMD EPYC).", "r²SCAN single point with band energies, 2 runs (8 atoms, 64 k-points): 7 s (bands at 3 k-points) and 15 s (bands at 63 k-points) on 4 vCPUs (AMD EPYC).", "The learned potential PET-MAD, first guess at the structure, which DFT may not use (8 atoms): 11 s on 4 vCPUs (AMD EPYC).", "r²SCAN single point, 7 runs (8 atoms): from 6 s (64 k-points, light settings) to 15 s (120 k-points) on 4 vCPUs (AMD EPYC), summing to 73 s.", "r²SCAN relaxation (8 atoms, 100 k-points, 5 steps): 16 s on 4 vCPUs (AMD EPYC).", "r²SCAN relaxation (120 atoms, 2×2×2 k-mesh, 5 steps): 2.7 min on 16 vCPUs (AMD EPYC).", "r²SCAN single point with band energies, 5 runs (8 atoms): from 7 s (15 k-points, bands at 1 k-point) to 18 s (128 k-points, bands at 91 k-points) on 4 vCPUs (AMD EPYC), summing to 51 s.", "r²SCAN single point with band energies (120 atoms, 1 k-point, bands at 1 k-point): 32 s on 16 vCPUs (AMD EPYC).", "The learned potential PET-MAD, relaxations of the shaken end members, with the choice of their supercell (120 atoms): 62 s on 4 vCPUs (AMD EPYC).", "HSE06 single point with band energies, 4 runs (8 atoms, bands at 1 k-point): from 13 s (15 k-points) to 17 s (147 k-points) on 16 vCPUs (AMD EPYC), summing to 60 s.", "icet and the learned potential PET-MAD, search for a special quasirandom structure, and its relaxation to start DFT from (120 atoms): 81 s on 4 vCPUs (AMD EPYC).", "r²SCAN+SOC single point with band energies, 2 runs (8 atoms, 15 k-points, bands at 1 k-point): 14 s each on 4 vCPUs (AMD EPYC).", "r²SCAN+SOC single point with band energies (120 atoms, 1 k-point, bands at 1 k-point): 2.8 min on 16 vCPUs (AMD EPYC).", "HSE06 single point with unfolded bands (120 atoms, 1 k-point, bands at 1 k-point): 39 min on 32 vCPUs (AMD EPYC).", "Together these used 23 vCPU-hours.", "Its runs, timed or not, include those on its pure end members."]}}